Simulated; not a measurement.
{"material": "amorphous Ge₅Se₈₅Te₁₀", "nominal_atomic_percent": {"Ge": 5.0, "Se": 85.0, "Te": 10.0}, "how_its_cells_were_made": "A learned potential (a NEP) cooled 6 melts of about 100 atoms (starting temperature 1200 K) at 0.7 K/ps, under 0.3 GPa, and another, PET-MAD, annealed them. VASP, in r²SCAN+rVV10 without spin, then relaxed each glass's atoms and volume at 0 K. The melts were cooled under a load, which was chosen to bring six trial glasses near their measured densities. So fast a quench leaves more disorder than a real glass has, and the composition may really crystallise or unmix.", "cell": "Number 3 of 6. One cell's values scatter about the glass's.", "atoms_in_the_cell": {"Ge": 5, "Se": 85, "Te": 10}, "structure": {"method": "A learned potential's quench, last relaxed in r²SCAN+rVV10 by our DFT code.", "cubic_cell_side_angstrom": 14.628, "positions_angstrom": {"Ge": [[11.03, 3.44, 11.03], [3.92, 0.84, 5.28], [1.3, 9.24, 7.9], [2.34, 12.88, 3.62], [13.97, 9.04, 10.75]], "Se": [[10.76, 8.84, 12.05], [12.99, 1.29, 1.72], [5.11, 7.99, 6.04], [1.61, 0.84, 5.84], [5.3, 7.2, 2.32], [9.59, 9.63, 0.29], [9.39, 6.93, 12.1], [12.34, 11.91, 12.78], [12.96, 0.72, 13.97], [7.45, 7.94, 6.04], [9.31, 4.72, 6.67], [8.45, 14.12, 1.94], [7.03, 14.03, 13.17], [6.7, 10.91, 1.96], [12.59, 5.57, 8.24], [9.18, 11.57, 10.61], [6.37, 8.99, 12.24], [11.73, 1.33, 8.31], [1.81, 3.95, 5.03], [10.36, 6.33, 7.94], [7.53, 7.52, 10.76], [3.9, 3.44, 8.33], [8.33, 2.41, 4.34], [1.68, 8.83, 13.21], [3.39, 10.37, 8.18], [8.15, 9.93, 7.09], [7.84, 0.04, 4.07], [1.62, 10.87, 14.31], [5.76, 5.06, 8.35], [3.02, 10.63, 3.2], [0.09, 7.0, 1.66], [1.36, 8.24, 5.81], [1.4, 0.79, 13.39], [6.6, 0.82, 7.57], [5.72, 5.24, 12.46], [14.0, 8.33, 13.01], [13.3, 5.14, 1.03], [11.99, 1.49, 4.66], [7.66, 1.68, 12.35], [1.82, 13.09, 5.94], [2.19, 5.98, 1.32], [0.95, 7.68, 9.66], [0.52, 0.95, 2.39], [10.07, 12.67, 12.47], [12.07, 8.76, 5.94], [4.91, 13.9, 6.79], [7.31, 2.96, 14.23], [1.12, 10.18, 1.9], [1.64, 2.89, 14.53], [5.02, 3.53, 14.04], [14.58, 11.3, 10.36], [14.18, 10.88, 7.98], [10.72, 1.32, 13.74], [2.56, 0.08, 9.38], [11.12, 1.09, 10.61], [10.53, 8.3, 4.26], [8.83, 4.1, 10.25], [3.97, 14.52, 3.07], [10.39, 2.57, 3.29], [0.8, 4.46, 12.99], [10.92, 3.67, 13.4], [12.75, 5.0, 10.51], [6.37, 11.37, 4.18], [6.59, 5.15, 2.75], [3.57, 14.53, 13.11], [13.54, 14.44, 8.28], [7.13, 14.35, 9.53], [2.28, 4.56, 11.19], [9.15, 13.13, 8.87], [6.35, 14.35, 0.68], [11.65, 10.17, 1.36], [3.38, 10.98, 10.49], [12.47, 12.47, 4.54], [3.75, 6.31, 11.83], [12.09, 12.29, 0.47], [8.88, 2.92, 8.26], [5.0, 2.93, 5.17], [10.64, 5.91, 3.85], [11.73, 8.91, 9.9], [10.93, 12.58, 6.24], [8.0, 8.89, 1.83], [12.68, 3.28, 6.04], [3.32, 6.63, 3.34], [11.7, 6.63, 0.18], [0.48, 13.16, 2.2]], "Te": [[4.91, 3.31, 2.52], [4.15, 1.19, 10.97], [1.89, 4.65, 7.55], [5.86, 11.1, 10.91], [14.03, 10.1, 4.99], [0.2, 0.66, 10.37], [14.1, 4.85, 4.64], [9.66, 5.83, 1.55], [8.94, 11.28, 5.06], [4.66, 7.31, 8.49]]}}, "density": {"method": "The volume that VASP's r²SCAN+rVV10 gave after the learned potential's quench.", "known_error": "It was about 4% under the measured density in 32 chalcogenide glasses and films.", "g_per_cm3": 4.43}, "thermal_conductivity": {"method": "Calculated by the harmonic theory of Allen and Feldman, in r²SCAN+rVV10 without spin, by our plane-wave PAW DFT code. That relaxed the cell's atoms again at its volume, to 0.003 eV/Å, and found its force constants by perturbation theory, at 300 eV and Γ. They were interpolated to 4×4×4 wavevectors. The long-ranged forces of the Born charges are left out in this cell, where the filled and empty levels at that k-point, which may be a defect's, lie within 0.5 eV, and the levels there are smeared by 0.05 eV. A mode's diffusivity sums its couplings to the others by the heat flux, and we gave that sum's delta function a Gaussian's standard deviation of 0.33 meV, which is four spacings of the lower half of the modes. The modes have Bose–Einstein statistics, and the structure is frozen at every temperature. Anharmonicity, the long free paths of sound waves, any electrons' heat and a film's interfaces are left out.", "known_error": "It usually reads low, and it failed its check on changes. For about 35 chalcogenide glasses and films at room temperature, it gave a median of about 0.75 of the measured value, and 0.6 to 1.15 for eight in ten. Most bulk selenides read about 0.7, as did Ge₂Sb₂Te₅, the best-measured film, while one laboratory's films and two Te-rich glasses mostly read high. It followed the changes among bulk Ge–Ga–Se glasses, but among like tellurides it did worse than assuming none. Other temperatures are unchecked, and many such glasses soften or crystallise below 600 K.", "cautions": ["Some of these results are doubtful; see the notes after them."], "at_300_k_w_per_m_k": 0.13, "along_x_y_and_z_at_300_k_w_per_m_k": [0.15, 0.105, 0.135], "by_temperature_w_per_m_k": {"100 K": 0.123, "150 K": 0.127, "200 K": 0.129, "250 K": 0.13, "300 K": 0.13, "400 K": 0.13, "500 K": 0.131, "600 K": 0.131}, "notes_on_the_results": {"cautions": ["In this cell, some interpolated modes away from Γ are imaginary, and are left out."]}}, "run_times": ["r²SCAN+rVV10 relaxation, perturbation theory and Allen–Feldman sums in our DFT code (100 atoms): 1,144 s on 16 vCPUs (AMD EPYC)."]}